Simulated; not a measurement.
{"formula": "Sb3Te2S", "space_group": "P-3m1", "property": "band gap", "method": {"name": "HSE06, without phonons or spin–orbit coupling, but for the values that name the coupling", "program": "dft", "known_error": "In our tests HSE06 closed several narrow gaps, of up to 0.3 eV, and an optical one of 0.75 eV. A zero can also be false where the real crystal has a lower symmetry."}, "notes": ["The calculation keeps the crystal's symmetry, so it could miss a gap that needs orbitals or charges to order, or atoms to pair.", "The change that spin–orbit coupling makes to the gap is from HSE06 made self-consistent with it.", "A gap that the coupling opens usually lies between inverted bands.", "The remaining notes are on the crystal's structure and ground state.", "The ground state's two gaps alone don't show whether spin–orbit coupling has inverted the bands."], "caution": "The crystal's structure or ground state is in some doubt; see the notes after the results.", "structure": {"cell": {"a": 4.177, "c": 24.051}, "sites": [["Sb", "2c", 0, 0, 0.1378], ["Sb", "2d", "1/3", "2/3", 0.2746], ["Sb", "2d", "1/3", "2/3", 0.5328], ["Te", "2c", 0, 0, 0.347], ["Te", "2d", "1/3", "2/3", 0.0657], ["S", "2d", "1/3", "2/3", 0.7936]], "relaxed_in": "r²SCAN+rVV10", "starting_structure": "a calculated one, made by putting other elements into a structure from the Materials Project or the Crystallography Open Database and relaxing it with the learned potential PET-OMat"}, "values": {"band_gap_eV": 0.0, "band_gap_with_spin_orbit_eV": 0.13}, "ground_state": {"method": "r²SCAN+rVV10", "program": "dft", "energy_above_hull_meV_per_atom": 10, "band_gap_eV": 0.0, "band_gap_with_spin_orbit_eV": 0.07, "magnetic_order": "none"}, "notes_on_the_results": {"notes": ["The bands touch, cross or nearly do, so any gap is under 0.05 eV.", "The band edges aren't followed once the gap has closed, so how far the bands overlap or have crossed is unknown.", "The remaining notes are on the crystal's structure and ground state.", "The ground state's bands, in r²SCAN+rVV10, touch or overlap only slightly, and that functional can close a real gap."]}, "run_times": {"this_property": ["HSE06 single point with band energies, 3 runs (12 atoms, 98 k-points, bands at 4 k-points): 2.7 to 3.5 min each on 16 vCPUs, summing to 9.5 min.", "HSE06+SOC single point with band energies, 3 runs (12 atoms, 98 k-points): from 7.9 min to 15 min (both of those: bands at 4 k-points) on 16 vCPUs, summing to 30 min.", "Together these used 11 vCPU-hours."]}}